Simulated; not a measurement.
{"formula": "CdZn7Se8", "space_group": "F-43m", "property": "Bader charges", "method": {"name": "r²SCAN, with Bader's analysis of the density", "program": "our DFT code", "known_error": "In our tests on over 100 crystals, our DFT code's and VASP's mean charges of an element differed by 0.01 e in the median, and by about 0.3 e at most, in perchlorates, where our DFT code's match a calculation with all the electrons."}, "notes": ["A Bader charge is not an oxidation state: in a salt it's usually smaller, and in an alloy it also counts how the atoms share the space.", "Our own script averages the atoms' charges, and gives any maximum of the density on a bond between two like atoms of a non-metal or metalloid to those atoms.", "The remaining notes are on the crystal's structure and ground state.", "The gap in r²SCAN is typically 20 to 30% too narrow, by our tests."], "values": {"mean_charges_e": {"Cd": 0.79, "Zn": 0.84, "Se": -0.83}, "mean_basin_volumes_Å3": {"Cd": 20.9, "Zn": 14.9, "Se": 31.3}}, "structure": {"cell": {"a": 11.452}, "sites": [["Cd", "4a", 0, 0, 0], ["Zn", "4b", 0.5, 0.5, 0.5], ["Zn", "24g", 0.0007, 0.25, 0.25], ["Se", "16e", 0.3749, 0.3749, 0.3749], ["Se", "16e", 0.8692, 0.8692, 0.8692]], "relaxed_in": "r²SCAN", "starting_structure": "an ordered model of a disordered alloy, made by putting other elements into a structure from the Materials Project or the Crystallography Open Database and relaxing it with the learned potential PET-OMat"}, "ground_state": {"method": "r²SCAN", "program": "our DFT code", "energy_above_hull_meV_per_atom": 12, "magnetic_order": "none"}, "run_times": {"this_property": ["Our DFT code, r²SCAN single point with Bader charges (16 atoms, 5×5×5 k-mesh): 26 s on 4 vCPUs (AMD EPYC)."]}}